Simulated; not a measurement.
{"formula": "BaCu2O2", "space_group": "I4_1/amd", "property": "vacancy", "of": {"defect": "O vacancy", "charge": 0}, "method": {"name": "r²SCAN supercell, relaxed in a fixed cell", "program": "dft", "known_error": "In 25 pure metals the vacancy's energy was 0.3 eV from the measured one on average and up to 1.1 eV off, and O's in twelve oxides 0.8 eV and up to 1.9; no alloy or metallic compound was checked, and of magnetic compounds only two oxides, whose O vacancies were 0.3 and 0.9 eV too high."}, "notes": ["It is in a supercell of 60 atoms that repeats every 10.4 Å.", "In the compound the chemical potential of O is at most its element's, and wherever it is lower, the vacancy costs less by as much.", "Only the neutral defect was calculated, though in a crystal with a gap a charged one may cost less.", "The remaining notes are on the crystal's structure and ground state.", "r²SCAN puts Cu's and Ag's filled d levels too high, so such a compound's gap is typically 0.8 to 1.5 eV too narrow, and can close."], "structure": {"origin_choice": 2, "cell": {"a": 5.729, "c": 10.034}, "sites": [["Ba", "4a", 0, 0.75, 0.125], ["Cu", "8d", 0, 0, 0.5], ["O", "8e", 0, 0.25, 0.1372]], "relaxed_in": "r²SCAN", "starting_structure": "a measured one from the Crystallography Open Database"}, "values": {"formation_energy_with_its_atom_put_in_its_element_eV": 4.19, "the_same_with_no_atom_moved_eV": 4.83, "element_as": "O₂ molecules", "change_of_net_moment_muB": 0.0}, "ground_state": {"method": "r²SCAN", "program": "dft", "energy_above_hull_meV_per_atom": 0, "magnetic_order": "none"}, "notes_on_the_results": {"notes": ["Relaxing moves the nearest atoms: 2 Cu by 0.01 Å inwards on average. The distances that shorten by 0.4 Å or more, to under 3.6 Å, are 1 Cu–Cu from 2.86 to 2.29 Å, 4 Cu–Cu from 3.22 to 2.78 Å and 2 Cu–O from 3.91 to 3.50 Å.", "The crystal's gap in r²SCAN is 1.58 eV, and the vacancy leaves no level deep in it, and no free electrons or holes. Its filled levels lie up to about 0.1 eV above the valence band, so any electrons that it frees lie there or lower.", "A learned potential (PET-OMat) gave DFT its first guess, and found no other low minimum by pushing the atoms around this vacancy. From the undistorted crystal, DFT reached the same energy."]}, "run_times": {"this_property": ["The learned potential PET-OMat, relaxations of a supercell with a vacancy (59 atoms, 1 defect position): 42 s on 16 vCPUs (Intel Xeon).", "r²SCAN relaxation in a fixed cell, 3 runs (8 k-points): from 2.3 min (60 atoms, 4 steps) to 9.9 min (59 atoms, 9 steps) on 16 vCPUs, summing to 17 min.", "r²SCAN single point, 6 runs (59 atoms): from 40 s (8 k-points) to 2.4 min (8 k-points, spin-polarised) on 16 vCPUs (AMD EPYC), summing to 11 min.", "r²SCAN single point, 2 runs (10 atoms): 4 s (48 k-points) and 13 s (162 k-points) on 4 vCPUs (AMD EPYC).", "Together these used 7.6 vCPU-hours.", "Its runs, timed or not, include those on the perfect crystal, but not any shared ones behind its element's energy."]}}